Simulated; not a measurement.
{"formula": "GdTe", "space_group": "Fm-3m", "property": "plasma frequency and Fermi velocity", "method": {"name": "r²SCAN+rVV10", "program": "The DFT code and BoltzTraP2 26.3.1", "known_error": "In our tests on 28 metals, its plasma frequencies missed the measured ones by 13% in the median and were mostly too high, most of all in the magnets Fe and FeSn, at 1.7 and 2.6 times the measured."}, "notes": ["BoltzTraP2 interpolated the bands from 1248 irreducible k-points. The sums over the Fermi surface are at 300 K, without spin–orbit coupling, averaged over magnetic domains. The plasma frequency is Drude's, unscreened. All electrons are taken to have one mean free path λ, which isn't calculated. Correlations that make electrons heavier are left out.", "These are the figures of the magnetic order that is given, and can change much with that order.", "The remaining notes are on the crystal's structure and ground state.", "A real form can lie above another if it is made at high pressure or temperature. DFT can also misrank two forms, as r²SCAN puts rutile above anatase, and hcp Co above bcc."], "caution": "The crystal's structure or ground state is in some doubt; see the notes after the results.", "structure": {"cell": {"a": 6.193}, "sites": [["Gd", "4a", 0, 0, 0], ["Te", "4b", 0.5, 0.5, 0.5]], "relaxed_in": "r²SCAN+rVV10", "starting_structure": "a calculated one from the Materials Project"}, "values": {"plasma_frequency_eV": 4.23, "rms_fermi_velocity_1e5_m_per_s": 5.78, "resistivity_times_mean_free_path_1e-16_ohm_m2": 17.2}, "ground_state": {"method": "r²SCAN+rVV10", "program": "dft", "energy_above_hull_meV_per_atom": 40, "magnetic_order": "antiferromagnetic"}, "notes_on_the_results": {"notes": ["On their own k-mesh, these sums have 0.61 states per eV and atom at the Fermi level.", "The remaining notes are on the crystal's structure and ground state.", "The crystal lies 40 meV per atom above another structure of this formula, one from the Materials Project in space group P-6m2.", "In its magnetic order, a distortion strains the crystal by up to 0.3%, which is averaged out in the structure that is given.", "r²SCAN+rVV10 can choose the wrong magnetic order in a metal."]}, "run_times": {"this_property": ["r²SCAN+rVV10 single point with band energies, 7 runs (4 atoms, 2,048 k-points, spin-polarised): from 13 s (bands at 88 k-points) to 22 s (bands at 1,248 k-points) on 16 vCPUs (AMD EPYC), summing to 2.1 min.", "BoltzTraP2, band interpolation and Boltzmann transport, 4 runs (4 atoms, 6 bands): from 7 s (169 irreducible k-points) to 11 s (1,248 irreducible k-points) on 4 vCPUs (AMD EPYC), summing to 33 s.", "Together these used 36 vCPU-minutes."]}}